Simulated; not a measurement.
{"formula": "Ba2YInSe5", "space_group": "Cmc2_1", "property": "relaxed structure and ground state", "method": {"name": "r²SCAN", "program": "ABINIT 10.8.3", "in_general": "The crystal is relaxed with density functional theory in ABINIT, a plane-wave PAW code, using r²SCAN, a meta-GGA functional, with spin. DFT starts from a learned potential's guess (PET-MAD or PET-OMat) where that lies near the starting structure, and from the starting structure too where the guess goes far. A few collinear magnetic orders are tried wherever a moment survives, and the relaxation keeps the starting symmetry unless such an order lowers it. All this is at 0 K, for perfectly ordered crystals, without zero-point energy, spin–orbit coupling, a Hubbard U or long-range dispersion forces. ABINIT's PAW files are the JTH set, which was made with PBE."}, "values": {"volume_Å3_per_atom": 30.61, "density_g_per_cm3": 5.26, "formation_energy_eV_per_atom": -1.915, "band_gap_eV": 1.62, "least_direct_gap_eV": 1.62, "magnetic_order": "none"}, "structure": {"cell": {"a": 4.295, "b": 19.052, "c": 13.468}, "sites": [["Ba", "4a", 0, 0.1177, 0], ["Ba", "4a", 0, 0.1319, 0.3665], ["Y", "4a", 0, 0.2105, 0.6619], ["In", "4a", 0, 0.4458, 0.2448], ["Se", "4a", 0, 0.0507, 0.6328], ["Se", "4a", 0, 0.2911, 0.0233], ["Se", "4a", 0, 0.3125, 0.3097], ["Se", "4a", 0, 0.3549, 0.6803], ["Se", "4a", 0, 0.4959, 0.9133]], "relaxed_in": "r²SCAN", "starting_structure": "a measured one from the Crystallography Open Database", "before_relaxation": {"space_group": "Cmc2_1", "cell": {"a": 4.252, "b": 18.74, "c": 13.271}, "sites": [["Ba", "4a", 0, 0.1171, 0], ["Ba", "4a", 0, 0.1325, 0.3682], ["Y", "4a", 0, 0.211, 0.6635], ["In", "4a", 0, 0.4481, 0.2447], ["Se", "4a", 0, 0.0502, 0.6319], ["Se", "4a", 0, 0.291, 0.0235], ["Se", "4a", 0, 0.313, 0.3119], ["Se", "4a", 0, 0.357, 0.6816], ["Se", "4a", 0, 0.4951, 0.9156]]}}, "measured": ["Measured at 153 K: a = 4.252 Å, b = 18.740 Å and c = 13.271 Å (Yin et al., Inorganic Chemistry, 2012; COD 4329518). The relaxed volume is 4.2% larger. In the measured cell, the relaxed fractional coordinates put every atom within 0.05 Å of its measured place."], "notes_on_the_results": {"notes": ["Relaxed Ba₂YInSe₅: space group Cmc2_1, 18 atoms in the primitive cell, 30.61 Å³ per atom, 5.26 g/cm³", "Neighbours: Ba1 and Ba2 have 8 Se at 3.28 to 3.91 Å. Y has 6 Se at 2.76 to 3.07 Å [YSe₆ octahedron, uneven bonds, angles 84 to 98°]. In has 4 Se (1 at 2.53, 2 at 2.63 and 1 at 2.69 Å) [InSe₄, with angles of 97, 102, 110 and 120°]. Se1 has 2 In at 2.63 Å (110° apart), 1 Y at 3.07 Å and 2 Ba at 3.67 and 3.91 Å. Se2 has 2 Y at 2.85 Å (98° apart) and 3 Ba (1 at 3.32 and 2 at 3.35 Å). Se3 has 1 In at 2.69 Å, 2 Y at 2.96 Å and 3 Ba (1 at 3.52 and 2 at 3.60 Å). Se4 has 1 Y at 2.76 Å and 4 Ba (2 at 3.28 and 2 at 3.31 Å). Se5 has 1 In at 2.53 Å and 4 Ba (2 at 3.31 and 2 at 3.37 Å). The shortest Y–In distance is 3.84 Å.", "Formation energy: −1.915 eV per atom, from bcc Ba (space group Im-3m), hcp Y (space group P6_3/mmc, ferromagnetic in r²SCAN, unlike the real metal; the moments lower it by about 40 meV per atom), fcc In (space group Fm-3m) and trigonal Se (space group P3_121).", "Magnetism: no moments survive from a start with parallel spins.", "Band gap (r²SCAN): 1.62 eV, direct, at Γ."]}, "run_times": {"this_calculation": ["ABINIT, r²SCAN single point, 2 runs (18 atoms): 9.2 min (81 k-points) and 10 min (10 k-points, spin-polarised, light settings) on 16 vCPUs.", "The learned potential PET-OMat, finite-difference Hessian to precondition DFT's relaxation (18 atoms): 9 s on 4 vCPUs (AMD EPYC).", "ABINIT, r²SCAN relaxation (18 atoms, 10 k-points, 4 steps): 49 min on 16 vCPUs (Intel Xeon).", "ABINIT, r²SCAN single point with band energies (18 atoms, 20 k-points, bands at 59 k-points): 16 min on 16 vCPUs (Intel Xeon).", "Together these used 23 vCPU-hours."]}}